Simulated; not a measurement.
{"formula": "TmAuIn", "space_group": "P-62m", "property": "surface energy and work function", "of": {"face": "(1 1 -2 1)", "terminations": ["AuIn, with Tm at 0.49 Å beneath it as cut", "2 Au, with 2 Tm at 0.27 Å beneath it as cut"]}, "method": {"name": "r²SCAN on a slab", "program": "our DFT code", "known_error": "In our r²SCAN tests, work functions were 0.2 eV too low on average and up to 0.7 (37 faces of 16 crystals), and five elements' mean surface energies within 21% of measurement; compounds' are untested."}, "notes": ["The surface stress is rough: in our test on one face of a metal, it went from 0.8 to 1.9 N/m with the mesh and the thickness.", "The slab's two sides differ, so its energy and stress are their means, and any pair of numbers is in the order of the terminations.", "The slab is bare and stoichiometric. A learned potential (PET-OMat) chose its cut and starting positions, from which r²SCAN relaxed it, with its middle held. A reconstruction may have been missed, and no other thickness was tried.", "The values leave out spin–orbit coupling.", "The remaining notes are on the crystal's structure and ground state.", "Tm is calculated as trivalent, with its 4f electrons held in the core, so their moment and levels are left out. Its PAW file is pslibrary's, regenerated with an added f projector that was set by agreement with VASP.", "The ground state's values with spin–orbit coupling are our DFT code's without it, plus the changes that VASP finds in r²SCAN, since our DFT code can't add it with our PAW files that hold 4f electrons in the core."], "caution": "The crystal's structure or ground state is in some doubt; see the notes after the results.", "values": {"mean_surface_energy_J_per_m2": 1.12, "work_function_eV": [4.22, 3.72], "mean_tensile_surface_stress_averaged_over_directions_N_per_m": 1.4, "outer_atoms_move_out_from_slab_middle_A": [{"Au": -0.07, "In": 0.03}, {"Au": -0.25}]}, "structure": {"cell": {"a": 7.686, "c": 3.867}, "sites": [["Tm", "3f", 0.4022, 0, 0], ["Au", "1a", 0, 0, 0], ["Au", "2d", "1/3", "2/3", 0.5], ["In", "3g", 0.7358, 0, 0.5]], "relaxed_in": "r²SCAN", "starting_structure": "a calculated one from the Materials Project", "slab": {"atoms": 36, "thickness_A": 10.9, "surface_cell": {"a": 8.6, "b": 8.6, "gamma": 101.4}}}, "ground_state": {"method": "r²SCAN", "program": "our DFT code", "energy_above_hull_meV_per_atom": 0, "magnetic_order_without_4f_moments": "none"}, "notes_on_the_results": {"notes": ["The cut breaks 12.4 Tm–In (3.21 to 3.34 Å), 9.6 Tm–Au (3.04 to 3.09 Å) and 6.9 Au–In (2.80 to 2.86 Å) bonds per nm², for the two new faces together.", "The remaining notes are on the crystal's structure and ground state.", "Learned potentials relaxed some other structures of this formula and put them higher, and DFT didn't calculate them, so one may still be lower."]}, "run_times": {"this_property": ["The learned potential PET-OMat, first guess at the structure, which DFT may not use (9 atoms): 8 s on 4 vCPUs (AMD EPYC).", "The learned potential PET-OMat, screening and relaxations of candidate slabs, 3 runs (at most 112 atoms): from 28 s (1 face) to 3.7 min (11 faces) on 16 vCPUs, summing to 4.8 min.", "Our DFT code, r²SCAN relaxation in a fixed cell, 4 runs (cell with vacuum, 5 steps): from 41 s (27 atoms, 25 k-points) to 82 s (36 atoms, 25 k-points) on 16 vCPUs (AMD EPYC), summing to 4.1 min.", "Our DFT code, r²SCAN single point, 5 runs: from 35 s (27 atoms, 64 k-points, cell with vacuum) to 1.7 min (36 atoms, 56 k-points, cell with vacuum) on 16 vCPUs (AMD EPYC), summing to 6.0 min.", "Our DFT code, r²SCAN single point, 3 runs (9 atoms): from 47 s (1,088 k-points) to 3.2 min (1,120 k-points) on 4 vCPUs (AMD EPYC), summing to 6.5 min.", "Together these used 4.4 vCPU-hours.", "These runs were for 4 cuts of its faces together."]}}